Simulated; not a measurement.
{"subject": "Diffusion of one Fe adatom at a close-packed step of V(110)", "series": ["Adatoms at a close-packed step of V(110), in which the adatom changes", "Fe adatoms at a close-packed step of metals' bcc (110) faces, in which the substrate's metal changes"], "substrate": "The cell has V₈₀ and one adatom, in 10.25 × 11.07 Å at 90°, and is 24.1 Å high. It was cut from the bcc crystal (a = 2.959 Å in PBEsol), with close-packed rows along x, and its lowest 40 atoms are held. The slab is the vicinal (5 4 1) face, whose straight steps have no kinks and lie only four or five rows apart. In PBEsol the slab's moments of over 0.3 μB are all parallel. The clean slab was relaxed in each semilocal method, also from one random shake, which found nothing lower by over 0.02 eV. No other reconstruction was tried, whatever the real face does.", "method": {"PBEsol": "Plane-wave PAW in the DFT code, with a cutoff of 420 eV (the middle of a smooth one), 3 × 3 k-points centred on Γ, Gaussian smearing of 0.15 eV extrapolated to zero, and a dipole correction. Spin is collinear, with a free moment. Each site and saddle is converged to 0.03 eV/Å on DFT's own forces, and each saddle's DFT curvature along its path is negative or nearly zero, unless a doubt says otherwise. Forces had an SCF tolerance of 1e-6 eV an atom, which is looser than the default. Each energy had the default, and the program's search for lower electronic states. In a magnetic slab that search keeps the order of the slab's moments.", "r²SCAN+rVV10": "Converged in the same way at its own lattice constant (+0.6%), with a cutoff of 510 eV. Its points began at PBEsol's, and it had no search of its own for other sites or paths.", "RPBE": "Converged in the same way at its own lattice constant (+2.1%), with a cutoff of 420 eV. Its points began at PBEsol's, and it had no search of its own for other sites or paths.", "search": "The learned potential PET-OMat-S v1.0.0 and then PET-OMAD-S v1.0.0, corrected to this case's 69 PBEsol points, proposed the structures. From 21 unlike places it found 5 sites and traced 8 paths between sites, and 4 exchanges with one surface atom, of which DFT followed the lowest if it came within about 0.6 eV of the hops. Every energy here is DFT's, but which sites a saddle joins, and the stability of each point in other directions, rest on that corrected potential.", "left_out": "The energies have no zero-point or thermal part, and no spin–orbit coupling. The cell is neutral, and the surface has no defects but those named."}, "known_errors": ["Against 5 measured barriers along steps, r²SCAN+rVV10's median error is 35% (0.27 eV), and against 10 measured Ehrlich–Schwoebel barriers it is 0.15 eV (120% of their mean size), with 0.68 eV the worst. PBEsol's are 39% and 136%, and RPBE's 30% and 98%. Always guessing the median measured value would err by 18% and 0.05 eV (44%), so both miss our marks. It was noticed afterwards that one measured descent probably counts from a trap at the step's brink. Counted so, r²SCAN+rVV10's median error falls to 0.10 eV (85%), which still misses. Real steps have kinks, at which descent can be easier. On flat faces, mostly of metals, r²SCAN+rVV10's barriers have a median error of 26% against 87 measurements, which misses our mark of 20%.", "Against 26 measured adsorption energies of metal atoms, nearly all on metals, r²SCAN+rVV10's median error is 26% (0.53 eV; always guessing the measured median gives 15%), and it binds too strongly in 21. That misses our mark of 10%.", "A harder search from other starts, begun on another potential, was made for 7 random cases of this sort (1 slower one had not ended, and may do worse). It changed none of 27 barriers by over 0.03 eV, and 1 more had a value in only one of the searches. Rearranged structures are only met by chance, and it met one over 0.1 eV below the usual search's lowest in none of those cases.", "In 4 random cases at steps, one more layer with a finer k-mesh and more vacuum changed barriers by a mean of 0.02 eV (4% of their mean size) and at most 0.05 eV, and adsorption energies by a mean of 0.01 eV (1% or less of their mean size) and at most 0.01 eV. It changed one case's Ehrlich–Schwoebel barriers by more, from +0.09 to -0.06 eV by a hop, and from -0.07 to -0.16 by exchange. Wider terraces weren't tried. "], "meanings": "An adsorption energy is from the clean slab and the free atom, and is negative where the atom binds. The terrace's hop runs along the step, between the first and second rows behind the edge's own. A barrier for descending counts from the lowest site at the brink, or from the terrace's if the brink has none. An Ehrlich–Schwoebel barrier is the descent's saddle less that of the terrace's hop. In an exchange the adatom takes the place of an atom of the edge, and pushes it out to the step's foot. Exchange on the terrace and along the foot isn't covered, though on some (100) faces it is the terrace's easier move.", "doubts": ["Some of these results are doubtful; see the notes after them."], "energies_eV": {"barrier for hopping on the terrace": {"PBEsol": 0.305, "RPBE": 0.231}, "barrier for hopping along the step's foot": {"PBEsol": 0.304, "r²SCAN+rVV10": 0.3, "RPBE": 0.27}, "barrier for descending by a hop": {"PBEsol": 1.371, "r²SCAN+rVV10": 1.287, "RPBE": 1.162}, "Ehrlich–Schwoebel barrier, by a hop": {"PBEsol": 1.122, "RPBE": 1.049}, "barrier for descending by exchange": {"PBEsol": 0.176, "r²SCAN+rVV10": 0.327, "RPBE": 0.2}, "Ehrlich–Schwoebel barrier, by exchange": {"PBEsol": -0.073, "RPBE": 0.087}, "energy at the step's foot, from the terrace": {"PBEsol": -0.705, "r²SCAN+rVV10": -0.478, "RPBE": -0.505}, "adsorption energy at the step's foot": {"PBEsol": -5.705, "r²SCAN+rVV10": -4.603, "RPBE": -4.338}, "adsorption energy in the rearranged structure": {"PBEsol": -6.09}}, "agreement_between_methods": ["The barrier for hopping along the step's foot spans 0.034 eV among these 3 methods, or 12% of their mean size.", "They disagree on the sign of the Ehrlich–Schwoebel barrier, by exchange.", "The adsorption energy at the step's foot spans 1.367 eV among these 3 methods, or 28% of their mean size.", "Of descent by a hop and descent by exchange, descent by exchange is lower in PBEsol, r²SCAN+rVV10 and RPBE."], "rates_per_second": {"about": "At 25, 100, 250 and 400 °C, for crossing one copy of that saddle from the site that its barrier counts from, by transition-state theory with no tunnelling or recrossing. Every method takes PBEsol's prefactors, which treat the adatom alone, on a held slab, as a quantum harmonic oscillator. The prefactors haven't been checked against measurements, and an error of 0.1 eV in a barrier changes a rate 49-fold at 25 °C and 5.6-fold at 400 °C.", "hopping on the terrace": {"prefactor": "3.7e12, 3.6e12, 3.6e12, 3.5e12 (from vibrations of 2.3, 4.3 and 8.3 THz at the site, and 3.9 and 6.0 THz across the saddle)", "note": "The barrier is under 3 kT from 250 °C in r²SCAN+rVV10. The motion is then no longer by separate hops, and the rate is only a scale.", "PBEsol": "2.6e7, 2.7e8, 4.1e9, 1.8e10", "r²SCAN+rVV10": "2.7e10, 7.2e10, 2.2e11, 4.0e11", "RPBE": "4.6e8, 2.7e9, 2.1e10, 6.6e10", "fastest_over_slowest": "1.1e3, 2.6e2, 53, 22"}, "hopping along the step's foot": {"prefactor": "4.7e12, 4.7e12, 4.6e12, 4.6e12 (from vibrations of 3.2, 3.8 and 7.4 THz at the site, and 3.5 and 5.5 THz across the saddle)", "PBEsol": "3.4e7, 3.7e8, 5.4e9, 2.4e10", "r²SCAN+rVV10": "4.0e7, 4.2e8, 6.0e9, 2.6e10", "RPBE": "1.3e8, 1.1e9, 1.2e10, 4.4e10", "fastest_over_slowest": "3.8, 2.9, 2.1, 1.8"}, "descending by a hop": {"prefactor": "4.8e12, 4.7e12, 4.6e12, 4.5e12 (from vibrations of 2.2, 4.2 and 8.3 THz at the site, and 3.3 and 5.2 THz across the saddle)", "PBEsol": "3.2e-11, 1.4e-6, 2.8e-1, 2.5e2", "r²SCAN+rVV10": "8.4e-10, 1.9e-5, 1.8e0, 1.1e3", "RPBE": "1.1e-7, 9.4e-4, 2.9e1, 9.1e3", "fastest_over_slowest": "3.4e3, 6.6e2, 1.0e2, 37"}, "descending by exchange": {"prefactor": "3.7e12, 3.6e12, 3.6e12, 3.5e12 (assumed to be that for hopping on the terrace, so these rates may be tenfold off or more)", "PBEsol": "3.9e9, 1.5e10, 7.2e10, 1.7e11", "r²SCAN+rVV10": "1.1e7, 1.4e8, 2.5e9, 1.3e10", "RPBE": "1.5e9, 7.2e9, 4.2e10, 1.1e11", "fastest_over_slowest": "3.6e2, 1.1e2, 28, 14"}}, "sites_and_saddles_in_PBEsol": {"terrace site": {"nearest_neighbours_A": "2 V at 2.13, 1 V at 2.48", "distance_beyond_the_edge's_row_A": -3.62, "height_over_the_edge's_row_A": 1.66, "most_displaced_atom_of_the_slab": "V, by 0.19 Å", "adatom's_Bader_charge_e": -0.62, "adatom's_Hirshfeld_moment_muB_along_the_top_layer's": 0.03, "change_in_the_work_function_eV": -0.18, "atoms_around_the_adatom_A": "Fe 0.00 0.00 0.00; V -0.77 -1.51 -1.29; V 0.92 0.83 -1.73; V -1.64 0.89 -1.64; V 1.74 -1.53 -1.21; V 0.07 -0.69 -3.51; V 0.07 3.24 -2.05; V -3.37 -1.48 -1.25; V 3.52 0.81 -1.68; V 0.19 -3.98 -0.97"}, "saddle on the terrace": {"energy_over_the_terrace_site_eV": 0.305, "nearest_neighbours_A": "2 V at 2.10", "distance_beyond_the_edge's_row_A": -3.55, "height_over_the_edge's_row_A": 1.7, "most_displaced_atom_of_the_slab": "V, by 0.29 Å", "adatom's_Bader_charge_e": -0.56, "adatom's_Hirshfeld_moment_muB_along_the_top_layer's": -0.79, "change_in_the_work_function_eV": -0.15, "adatom's_rough_share_of_the_motion_along_the_path": 0.95, "atoms_around_the_adatom_A": "Fe 0.00 0.00 0.00; V -0.42 0.97 -1.81; V 0.51 -1.54 -1.34; V -2.00 -1.36 -1.24; V 2.08 0.84 -1.64; V -2.96 0.95 -1.74; V 3.03 -1.50 -1.29; V -1.25 -0.63 -3.52; V 1.33 -0.61 -3.51; V -1.20 -3.68 -1.02; V 1.35 3.25 -2.11; V -1.26 3.38 -2.11"}, "site at the brink": {"energy_over_the_terrace_site_eV": 0.056, "nearest_neighbours_A": "1 V at 2.08, 1 V at 2.16, 1 V at 2.47", "distance_beyond_the_edge's_row_A": -1.11, "height_over_the_edge's_row_A": 1.59, "most_displaced_atom_of_the_slab": "V, by 0.19 Å", "adatom's_Bader_charge_e": -0.62, "adatom's_Hirshfeld_moment_muB_along_the_top_layer's": 0.0, "change_in_the_work_function_eV": -0.12, "atoms_around_the_adatom_A": "Fe 0.00 0.00 0.00; V -0.67 -1.46 -1.32; V 0.94 0.91 -1.72; V -1.61 0.96 -1.61; V 1.81 -1.40 -1.25; V 0.14 -0.64 -3.48; V -3.29 -1.20 -1.31; V 0.07 3.33 -2.10; V 3.51 0.87 -1.64"}, "saddle of the descent by a hop": {"energy_over_the_terrace_site_eV": 1.427, "nearest_neighbours_A": "2 V at 2.10", "distance_beyond_the_edge's_row_A": 0.6, "height_over_the_edge's_row_A": 1.39, "most_displaced_atom_of_the_slab": "V, by 0.34 Å", "adatom's_Bader_charge_e": -0.36, "adatom's_Hirshfeld_moment_muB_along_the_top_layer's": -1.81, "change_in_the_work_function_eV": -0.11, "adatom's_rough_share_of_the_motion_along_the_path": 0.92, "atoms_around_the_adatom_A": "Fe 0.00 0.00 0.00; V -1.37 0.40 -1.54; V 1.41 0.40 -1.51; V 0.43 2.62 -1.70; V 0.41 -1.29 -2.98; V -0.39 1.12 -3.54; V -2.24 2.78 -1.80; V -2.18 -1.34 -3.11"}, "saddle of the descent by exchange": {"energy_over_the_terrace_site_eV": 0.232, "nearest_neighbours_A": "1 V at 2.06, 2 V at 2.31", "distance_beyond_the_edge's_row_A": -0.8, "height_over_the_edge's_row_A": 0.92, "most_displaced_atom_of_the_slab": "V, by 0.95 Å, with its neighbours 1 Fe at 2.06, 1 V at 2.15, 1 V at 2.52 Å", "adatom's_Bader_charge_e": -0.74, "adatom's_Hirshfeld_moment_muB_along_the_top_layer's": -1.1, "change_in_the_work_function_eV": 0.02, "adatom's_rough_share_of_the_motion_along_the_path": 0.63, "atoms_around_the_adatom_A": "Fe 0.00 0.00 0.00; V -0.36 -1.91 -0.70; V -1.30 1.54 -1.12; V 1.41 1.47 -1.09; V 2.21 -0.99 -0.69; V 0.47 -0.21 -2.66; V -2.83 -0.76 -0.76; V -2.08 -0.16 -2.80; V 1.41 -2.62 -2.35; V -1.27 -2.64 -2.51; V -0.37 2.25 -3.23; V 3.05 -0.19 -2.78; V 0.46 3.82 -1.50"}, "site at the step's foot": {"energy_over_the_terrace_site_eV": -0.705, "nearest_neighbours_A": "1 V at 2.09, 1 V at 2.35, 1 V at 2.47", "distance_beyond_the_edge's_row_A": 2.27, "height_over_the_edge's_row_A": -0.3, "most_displaced_atom_of_the_slab": "V, by 0.16 Å", "adatom's_Bader_charge_e": -0.78, "adatom's_Hirshfeld_moment_muB_along_the_top_layer's": 0.04, "change_in_the_work_function_eV": 0.06, "atoms_around_the_adatom_A": "Fe 0.00 0.00 0.00; V 0.64 0.70 -1.86; V -1.02 -1.68 -1.30; V -0.98 2.26 -0.06; V 1.54 -1.67 -1.24; V 1.39 2.24 -0.10; V -1.93 0.67 -1.68; V -0.21 -0.89 -3.57; V 3.22 0.69 -1.67; V -0.24 3.09 -2.22; V -0.18 -4.06 -0.88; V -3.59 -1.68 -1.26"}, "saddle along the step's foot": {"energy_over_the_terrace_site_eV": -0.401, "nearest_neighbours_A": "1 V at 2.07, 2 V at 2.33", "distance_beyond_the_edge's_row_A": 2.19, "height_over_the_edge's_row_A": -0.26, "most_displaced_atom_of_the_slab": "V, by 0.20 Å", "adatom's_Bader_charge_e": -0.71, "adatom's_Hirshfeld_moment_muB_along_the_top_layer's": -0.68, "change_in_the_work_function_eV": 0.07, "adatom's_rough_share_of_the_motion_along_the_path": 0.92, "atoms_around_the_adatom_A": "Fe 0.00 0.00 0.00; V -0.30 0.66 -1.94; V 0.50 2.27 -0.07; V 0.67 -1.80 -1.33; V 2.22 0.61 -1.65; V -1.85 -1.76 -1.26; V -1.91 2.21 -0.12; V -2.82 0.59 -1.73; V 3.07 2.23 -0.11; V -1.12 -1.00 -3.58; V 3.21 -1.80 -1.25; V -1.16 3.03 -2.24; V 1.48 -0.94 -3.54; V 1.41 3.00 -2.22"}, "rearranged structure": {"energy_over_the_terrace_site_eV": -1.09, "nearest_neighbours_A": "1 V at 2.24, 1 V at 2.26, 1 V at 2.42, 1 V at 2.45, 2 V at 2.47", "distance_beyond_the_edge's_row_A": -0.05, "height_over_the_edge's_row_A": -0.11, "most_displaced_atom_of_the_slab": "V, by 2.24 Å, with its neighbours 1 Fe at 2.26, 1 V at 2.28, 1 V at 2.52, 1 V at 2.55 Å", "adatom's_Bader_charge_e": -1.02, "adatom's_Hirshfeld_moment_muB_along_the_top_layer's": -0.02, "change_in_the_work_function_eV": -0.09, "atoms_around_the_adatom_A": "Fe 0.00 0.00 0.00; V 0.78 0.77 -1.96; V 0.62 -2.12 0.45; V -0.95 -1.64 -1.50; V 2.44 -0.05 0.15; V -0.92 2.28 -0.20; V -2.47 -0.02 0.10; V 1.66 -1.63 -1.51; V -1.80 0.78 -1.97; V 1.61 2.36 -0.21; V -0.07 -0.82 -3.79; V 3.35 0.76 -1.92; V -0.06 3.16 -2.36; V -3.52 -1.64 -1.48; V -0.01 -4.01 -1.09; V -3.50 2.31 -0.19"}}, "clean_surface": {"work_function_eV": {"PBEsol": 4.48, "r²SCAN+rVV10": 4.45, "RPBE": 4.24}, "largest_Hirshfeld_moment_of_an_atom_muB": {"PBEsol": 0.64, "r²SCAN+rVV10": 2.31, "RPBE": 1.67}}, "free_atom": {"moment_muB": {"PBEsol": 4.0, "r²SCAN+rVV10": 4.0, "RPBE": 4.0}}, "notes_on_the_results": {"doubts": ["The search met a structure in which the atom has gone beneath the surface, or displaced or reacted with its atoms, and which is 0.39 eV lower in PBEsol. So any barriers are those of a metastable adatom, and the barrier to that structure, which wasn't calculated, may be lower.", "For the clean slab, the program warned in RPBE of saddle point.", "For the saddle on the terrace, the program warned in RPBE that it couldn't confirm the electronic state as the lowest.", "The methods give the adatom unlike spins at its lowest site, with 0.0 μB in PBEsol, 2.5 μB in r²SCAN+rVV10 and 2.0 μB in RPBE."]}, "run_times": ["r²SCAN+rVV10 relaxation of a bulk metal in the DFT code (1 atoms): 10 s on 8 vCPUs (AMD EPYC).", "r²SCAN+rVV10 relaxation of a clean slab (80 atoms): 12,886 s on 16 vCPUs (AMD EPYC).", "PBEsol relaxation of a bulk metal in the DFT code (1 atoms): 11 s on 8 vCPUs (AMD EPYC).", "PBEsol relaxation of a clean slab, 2 runs (80 atoms): 578 to 2,533 s each on 16 vCPUs (Intel Xeon).", "search for sites and paths on the learned potential PET-OMat-S v1.0.0 (81 atoms): 339 s on 8 vCPUs (AMD EPYC).", "PBEsol single points that steer the search in the DFT code, 7 runs (81 atoms): 24 to 41 s each on one H100.", "search for sites and paths on the learned potential PET-OMat-S v1.0.0, corrected to the DFT points so far, 2 runs (81 atoms): 249 to 1,568 s each on 8 vCPUs (AMD EPYC, Intel Xeon).", "PBEsol points that settle a minimum, and its search for lower states, in the DFT code, 5 runs (81 atoms): 56 to 92 s each on one H100.", "PBEsol points that settle a saddle, and its search for lower states, in the DFT code, 6 runs (81 atoms): 45 to 224 s each on one H100.", "search for sites and paths on the learned potential PET-OMAD-S v1.0.0, corrected to the DFT points so far (81 atoms): 316 s on 16 vCPUs (AMD EPYC).", "PBEsol single point of a clean slab, with the search for lower states, in the DFT code (80 atoms): 1,131 s on 16 vCPUs (Intel Xeon 6975P-C).", "PBEsol states of a free atom in the DFT code (1 atoms): 20 s on 8 vCPUs (AMD EPYC).", "PBEsol single points for the adatom's vibrations in the DFT code, 6 runs (81 atoms): 35 to 61 s each on one H100.", "r²SCAN+rVV10 single point of a clean slab, with the search for lower states, in the DFT code (80 atoms): 39 s on one H100.", "r²SCAN+rVV10 states of a free atom in the DFT code (1 atoms): 74 s on 8 vCPUs (AMD EPYC).", "r²SCAN+rVV10 points that settle a minimum, and its search for lower states, in the DFT code, 3 runs (81 atoms): 98 to 113 s each on one H100.", "r²SCAN+rVV10 points that settle a saddle, and its search for lower states, in the DFT code, 4 runs (81 atoms): 112 to 575 s each on one H100.", "RPBE relaxation of a bulk metal in the DFT code (1 atoms): 10 s on 8 vCPUs (AMD EPYC).", "RPBE relaxation of a clean slab, 2 runs (80 atoms): 607 to 1,824 s each on 16 vCPUs (AMD EPYC 9755, Intel Xeon 6975P-C).", "RPBE single point of a clean slab, with the search for lower states, in the DFT code (80 atoms): 1,165 s on 16 vCPUs (Intel Xeon 6975P-C).", "RPBE states of a free atom in the DFT code (1 atoms): 76 s on 8 vCPUs (AMD EPYC).", "RPBE points that settle a minimum, and its search for lower states, in the DFT code, 3 runs (81 atoms): 100 to 129 s each on one H100.", "RPBE points that settle a saddle, and its search for lower states, in the DFT code, 4 runs (81 atoms): 141 to 220 s each on one H100."]}